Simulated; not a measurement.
{"material": "amorphous Ba₀.₈Ta₀.₂O₁.₃ on GaN", "family": "amorphous insulators on GaN and silicon carbide", "design": {"channel": "GaN", "host": "Ba", "guest": "Ta", "share": 0.2, "nitrogen": 0}, "what": "one periodic stack of amorphous Ba₀.₈Ta₀.₂O₁.₃ and GaN(0001), with two interfaces", "formula": "Ba32Ga120Ta8H18N120O61", "method": "Quenched from the melt with the learned potential PET-MAD, and partly relaxed in r²SCAN with the channel's inner planes held. The barriers use this stack's line-up, HSE06 edges for the channel, and dielectric-dependent PBE0 edges for the vibrating glass. The channel is two mirrored halves, whose backs are capped with hydrogen and face each other across a gap.", "check_against_measurements": {"summary": "Barriers for holes were compared with 18 photoemission values from three groups, mostly of simple oxides on GaN. A change of insulator within one group's values was 0.63 eV off, against 1.03 eV for predicting no change, but among the metal oxides alone it was hardly better than predicting no change. Barriers for electrons failed the same check (1.6 eV off, no better than no change), and oxynitrides, the interface's own dipole and the other properties are unchecked.", "properties": {"barrier for holes": {"bar": "missed, with an error in a change of 0.63 eV, where 0.5 was allowed and predicting no change gives 1.03", "least_change_taken_as_resolved": "0.65 eV"}}, "failed": {"barrier for electrons": "an error in a change of 1.63 eV, against a bar of 0.50 and 1.60 for predicting no change"}}, "known_limit": "Against 12 measured cases on GaN and SiC, ten of this method's conduction edges were within about 0.8 eV, as often high as low. MgO's was about 3 eV too low, and that of an oxide of Al and Ti 1.5 eV too high. So a change in the barrier for electrons between insulators was no better than predicting none.", "caveats": ["By our own rule, a cell is partly crystallised if its cations' strongest Bragg peak is over half a perfect crystal's. Glassy ones have 0.15 to 0.4 of it, and some lie between.", "The hybrid's gaps of these glasses can miss those of real films by about 2 eV either way. Silica's is 9.9 eV against a measured 8.9 (Afanas'ev and Stesmans, 2000), and MgO's barriers on GaN are 2.3 eV for holes and 0.1 for electrons, against a measured 1.2 and 2.8 (Supardan and colleagues, 2019)."], "quench_ps": 13.8, "partly_crystallised": false, "strongest_bragg_peak_of_the_cations": 0.215, "barriers_ev": {"electrons": 1.454, "holes": 0.141}, "r2scan_gap_at_one_k_point_ev": 1.597, "largest_force_left_ev_angstrom": 0.308, "structure_from_learned_potential": {"lattice_angstrom": [[9.567, 5.524, 0.0], [-9.567, 5.524, 0.0], [0.0, 0.0, 51.472]], "sites_fractional": [["Ga", 0.9996, 0.4969, 0.5462], ["Ga", 0.1696, 0.8425, 0.5461], ["Ga", 0.0011, 0.0169, 0.5438], ["Ga", 0.1522, 0.3199, 0.5428], ["Ga", 0.3293, 0.6707, 0.5446], ["Ga", 0.3327, 0.1648, 0.5454], ["Ga", 0.4982, 0.5001, 0.547], ["Ga", 0.6595, 0.8267, 0.547], ["Ga", 0.5038, 0.0015, 0.5455], ["Ga", 0.6707, 0.335, 0.5369], ["Ga", 0.8369, 0.669, 0.5485], ["Ga", 0.855, 0.1699, 0.5436], ["N", 0.1619, 0.67, 0.5334], ["N", 0.34, 0.0039, 0.5322], ["N", 0.1746, 0.1683, 0.5306], ["N", 0.3268, 0.4958, 0.5346], ["N", 0.4994, 0.8346, 0.5326], ["N", 0.5008, 0.3346, 0.5337], ["N", 0.6661, 0.6631, 0.5341], ["N", 0.8227, 0.9902, 0.5321], ["N", 0.6777, 0.1683, 0.5341], ["N", 0.8367, 0.5039, 0.5324], ["N", 0.0003, 0.8427, 0.5347], ["N", 0.0019, 0.3394, 0.5296], ["Ga", 0.1659, 0.6672, 0.4952], ["Ga", 0.3337, 0.9999, 0.4947], ["Ga", 0.1675, 0.1664, 0.4935], ["Ga", 0.3325, 0.4997, 0.4953], ["Ga", 0.5006, 0.8335, 0.4948], ["Ga", 0.4973, 0.3337, 0.4942], ["Ga", 0.6674, 0.6665, 0.4958], ["Ga", 0.8312, 0.9974, 0.4943], ["Ga", 0.6679, 0.1641, 0.4941], ["Ga", 0.837, 0.5038, 0.4941], ["Ga", 0.0001, 0.8344, 0.4957], ["Ga", 0.0002, 0.3347, 0.4931], ["N", 0.0, 0.5, 0.4822], ["N", 0.1667, 0.8333, 0.4822], ["N", 0.0, 0.0, 0.4822], ["N", 0.1667, 0.3333, 0.4822], ["N", 0.3333, 0.6667, 0.4822], ["N", 0.3333, 0.1667, 0.4822], ["N", 0.5, 0.5, 0.4822], ["N", 0.6667, 0.8333, 0.4822], ["N", 0.5, 0.0, 0.4822], ["N", 0.6667, 0.3333, 0.4822], ["N", 0.8333, 0.6667, 0.4822], ["N", 0.8333, 0.1667, 0.4822], ["Ga", 0.0, 0.5, 0.4442], ["Ga", 0.1667, 0.8333, 0.4442], ["Ga", 0.0, 0.0, 0.4442], ["Ga", 0.1667, 0.3333, 0.4442], ["Ga", 0.3333, 0.6667, 0.4442], ["Ga", 0.3333, 0.1667, 0.4442], ["Ga", 0.5, 0.5, 0.4442], ["Ga", 0.6667, 0.8333, 0.4442], ["Ga", 0.5, 0.0, 0.4442], ["Ga", 0.6667, 0.3333, 0.4442], ["Ga", 0.8333, 0.6667, 0.4442], ["Ga", 0.8333, 0.1667, 0.4442], ["N", 0.1667, 0.6667, 0.4318], ["N", 0.3333, 1.0, 0.4318], ["N", 0.1667, 0.1667, 0.4318], ["N", 0.3333, 0.5, 0.4318], ["N", 0.5, 0.8333, 0.4318], ["N", 0.5, 0.3333, 0.4318], ["N", 0.6667, 0.6667, 0.4318], ["N", 0.8333, 1.0, 0.4318], ["N", 0.6667, 0.1667, 0.4318], ["N", 0.8333, 0.5, 0.4318], ["N", 0.0, 0.8333, 0.4318], ["N", 1.0, 0.3333, 0.4318], ["Ga", 0.1667, 0.6667, 0.3937], ["Ga", 0.3333, 1.0, 0.3937], ["Ga", 0.1667, 0.1667, 0.3937], ["Ga", 0.3333, 0.5, 0.3937], ["Ga", 0.5, 0.8333, 0.3937], ["Ga", 0.5, 0.3333, 0.3937], ["Ga", 0.6667, 0.6667, 0.3937], ["Ga", 0.8333, 1.0, 0.3937], ["Ga", 0.6667, 0.1667, 0.3937], ["Ga", 0.8333, 0.5, 0.3937], ["Ga", 0.0, 0.8333, 0.3937], ["Ga", 1.0, 0.3333, 0.3937], ["N", 0.0, 0.5, 0.3813], ["N", 0.1667, 0.8333, 0.3813], ["N", 0.0, 0.0, 0.3813], ["N", 0.1667, 0.3333, 0.3813], ["N", 0.3333, 0.6667, 0.3813], ["N", 0.3333, 0.1667, 0.3813], ["N", 0.5, 0.5, 0.3813], ["N", 0.6667, 0.8333, 0.3813], ["N", 0.5, 0.0, 0.3813], ["N", 0.6667, 0.3333, 0.3813], ["N", 0.8333, 0.6667, 0.3813], ["N", 0.8333, 0.1667, 0.3813], ["Ga", 0.0, 0.5, 0.3433], ["Ga", 0.1667, 0.8333, 0.3433], ["Ga", 0.0, 0.0, 0.3433], ["Ga", 0.1667, 0.3333, 0.3433], ["Ga", 0.3333, 0.6667, 0.3433], ["Ga", 0.3333, 0.1667, 0.3433], ["Ga", 0.5, 0.5, 0.3433], ["Ga", 0.6667, 0.8333, 0.3433], ["Ga", 0.5, 0.0, 0.3433], ["Ga", 0.6667, 0.3333, 0.3433], ["Ga", 0.8333, 0.6667, 0.3433], ["Ga", 0.8333, 0.1667, 0.3433], ["N", 0.1667, 0.6667, 0.3308], ["N", 0.3333, 1.0, 0.3308], ["N", 0.1667, 0.1667, 0.3308], ["N", 0.3333, 0.5, 0.3308], ["N", 0.5, 0.8333, 0.3308], ["N", 0.5, 0.3333, 0.3308], ["N", 0.6667, 0.6667, 0.3308], ["N", 0.8333, 1.0, 0.3308], ["N", 0.6667, 0.1667, 0.3308], ["N", 0.8333, 0.5, 0.3308], ["N", 0.0, 0.8333, 0.3308], ["N", 1.0, 0.3333, 0.3308], ["H", 0.3333, 1.0, 0.311], ["H", 0.1667, 0.1667, 0.311], ["H", 0.3333, 0.5, 0.311], ["H", 0.5, 0.8333, 0.311], ["H", 0.6667, 0.6667, 0.311], ["H", 0.6667, 0.1667, 0.311], ["H", 0.8333, 0.5, 0.311], ["H", 0.0, 0.8333, 0.311], ["H", 1.0, 0.3333, 0.311], ["Ga", 0.0184, 0.5017, 0.9984], ["Ga", 0.1697, 0.8328, 0.9974], ["Ga", 0.001, 0.9984, 0.9965], ["Ga", 0.1611, 0.3276, 0.0088], ["Ga", 0.3424, 0.658, 0.9997], ["Ga", 0.3401, 0.1865, 0.9971], ["Ga", 0.494, 0.5167, 0.0002], ["Ga", 0.6638, 0.8324, 0.0057], ["Ga", 0.4979, 0.0044, 0.9988], ["Ga", 0.6769, 0.3417, 0.9994], ["Ga", 0.8294, 0.6679, 0.9973], ["Ga", 0.8283, 0.166, 0.001], ["N", 0.1801, 0.6715, 0.012], ["N", 0.334, 0.0103, 0.01], ["N", 0.1651, 0.1621, 0.0126], ["N", 0.3251, 0.4919, 0.0159], ["N", 0.4987, 0.8382, 0.0121], ["N", 0.51, 0.3503, 0.0108], ["N", 0.6672, 0.6689, 0.0137], ["N", 0.834, 0.9997, 0.0118], ["N", 0.6626, 0.1683, 0.0128], ["N", 0.8468, 0.507, 0.0106], ["N", 0.9999, 0.8325, 0.0106], ["N", 0.9948, 0.3288, 0.014], ["Ga", 0.1682, 0.6677, 0.0497], ["Ga", 0.3328, 0.0012, 0.049], ["Ga", 0.1667, 0.1631, 0.0509], ["Ga", 0.3341, 0.5008, 0.0528], ["Ga", 0.4984, 0.8345, 0.0509], ["Ga", 0.5015, 0.3353, 0.0494], ["Ga", 0.6677, 0.6656, 0.0513], ["Ga", 0.8356, 0.0012, 0.0505], ["Ga", 0.6653, 0.1668, 0.0504], ["Ga", 0.8357, 0.5016, 0.0492], ["Ga", 0.0, 0.8328, 0.0489], ["Ga", 0.9976, 0.3337, 0.0518], ["N", 0.0, 0.5, 0.0629], ["N", 0.1667, 0.8333, 0.0629], ["N", 0.0, 0.0, 0.0629], ["N", 0.1667, 0.3333, 0.0629], ["N", 0.3333, 0.6667, 0.0629], ["N", 0.3333, 0.1667, 0.0629], ["N", 0.5, 0.5, 0.0629], ["N", 0.6667, 0.8333, 0.0629], ["N", 0.5, 0.0, 0.0629], ["N", 0.6667, 0.3333, 0.0629], ["N", 0.8333, 0.6667, 0.0629], ["N", 0.8333, 0.1667, 0.0629], ["Ga", 0.0, 0.5, 0.1009], ["Ga", 0.1667, 0.8333, 0.1009], ["Ga", 0.0, 0.0, 0.1009], ["Ga", 0.1667, 0.3333, 0.1009], ["Ga", 0.3333, 0.6667, 0.1009], ["Ga", 0.3333, 0.1667, 0.1009], ["Ga", 0.5, 0.5, 0.1009], ["Ga", 0.6667, 0.8333, 0.1009], ["Ga", 0.5, 0.0, 0.1009], ["Ga", 0.6667, 0.3333, 0.1009], ["Ga", 0.8333, 0.6667, 0.1009], ["Ga", 0.8333, 0.1667, 0.1009], ["N", 0.1667, 0.6667, 0.1134], ["N", 0.3333, 1.0, 0.1134], ["N", 0.1667, 0.1667, 0.1134], ["N", 0.3333, 0.5, 0.1134], ["N", 0.5, 0.8333, 0.1134], ["N", 0.5, 0.3333, 0.1134], ["N", 0.6667, 0.6667, 0.1134], ["N", 0.8333, 1.0, 0.1134], ["N", 0.6667, 0.1667, 0.1134], ["N", 0.8333, 0.5, 0.1134], ["N", 0.0, 0.8333, 0.1134], ["N", 1.0, 0.3333, 0.1134], ["Ga", 0.1667, 0.6667, 0.1514], ["Ga", 0.3333, 1.0, 0.1514], ["Ga", 0.1667, 0.1667, 0.1514], ["Ga", 0.3333, 0.5, 0.1514], ["Ga", 0.5, 0.8333, 0.1514], ["Ga", 0.5, 0.3333, 0.1514], ["Ga", 0.6667, 0.6667, 0.1514], ["Ga", 0.8333, 1.0, 0.1514], ["Ga", 0.6667, 0.1667, 0.1514], ["Ga", 0.8333, 0.5, 0.1514], ["Ga", 0.0, 0.8333, 0.1514], ["Ga", 1.0, 0.3333, 0.1514], ["N", 0.0, 0.5, 0.1638], ["N", 0.1667, 0.8333, 0.1638], ["N", 0.0, 0.0, 0.1638], ["N", 0.1667, 0.3333, 0.1638], ["N", 0.3333, 0.6667, 0.1638], ["N", 0.3333, 0.1667, 0.1638], ["N", 0.5, 0.5, 0.1638], ["N", 0.6667, 0.8333, 0.1638], ["N", 0.5, 0.0, 0.1638], ["N", 0.6667, 0.3333, 0.1638], ["N", 0.8333, 0.6667, 0.1638], ["N", 0.8333, 0.1667, 0.1638], ["Ga", 0.0, 0.5, 0.2018], ["Ga", 0.1667, 0.8333, 0.2018], ["Ga", 0.0, 0.0, 0.2018], ["Ga", 0.1667, 0.3333, 0.2018], ["Ga", 0.3333, 0.6667, 0.2018], ["Ga", 0.3333, 0.1667, 0.2018], ["Ga", 0.5, 0.5, 0.2018], ["Ga", 0.6667, 0.8333, 0.2018], ["Ga", 0.5, 0.0, 0.2018], ["Ga", 0.6667, 0.3333, 0.2018], ["Ga", 0.8333, 0.6667, 0.2018], ["Ga", 0.8333, 0.1667, 0.2018], ["N", 0.1667, 0.6667, 0.2143], ["N", 0.3333, 1.0, 0.2143], ["N", 0.1667, 0.1667, 0.2143], ["N", 0.3333, 0.5, 0.2143], ["N", 0.5, 0.8333, 0.2143], ["N", 0.5, 0.3333, 0.2143], ["N", 0.6667, 0.6667, 0.2143], ["N", 0.8333, 1.0, 0.2143], ["N", 0.6667, 0.1667, 0.2143], ["N", 0.8333, 0.5, 0.2143], ["N", 0.0, 0.8333, 0.2143], ["N", 1.0, 0.3333, 0.2143], ["H", 0.3333, 1.0, 0.2341], ["H", 0.1667, 0.1667, 0.2341], ["H", 0.3333, 0.5, 0.2341], ["H", 0.5, 0.8333, 0.2341], ["H", 0.6667, 0.6667, 0.2341], ["H", 0.6667, 0.1667, 0.2341], ["H", 0.8333, 0.5, 0.2341], ["H", 0.0, 0.8333, 0.2341], ["H", 1.0, 0.3333, 0.2341], ["Ba", 0.3927, 0.0596, 0.6698], ["O", 0.9898, 0.4466, 0.5798], ["O", 0.443, 0.8049, 0.8846], ["Ba", 0.0886, 0.9642, 0.8639], ["O", 0.7666, 0.0007, 0.8023], ["O", 0.7799, 0.6109, 0.7292], ["Ba", 0.3304, 0.7244, 0.9321], ["Ba", 0.2917, 0.5566, 0.6783], ["O", 0.3265, 0.8754, 0.7361], ["Ba", 0.0581, 0.2712, 0.6147], ["O", 0.7622, 0.1217, 0.9192], ["O", 0.7529, 0.8512, 0.8738], ["O", 0.7772, 0.6507, 0.9631], ["O", 0.8925, 0.4914, 0.7841], ["O", 0.31, 0.9073, 0.628], ["O", 0.8621, 0.2937, 0.6329], ["O", 0.2256, 0.4809, 0.7906], ["O", 0.8925, 0.8618, 0.8266], ["O", 0.7814, 0.8744, 0.7104], ["O", 0.567, 0.7052, 0.631], ["Ba", 0.1671, 0.3341, 0.8671], ["Ta", 0.5495, 0.7231, 0.8766], ["O", 0.4971, 0.5841, 0.7105], ["O", 0.0923, 0.1177, 0.9035], ["O", 0.4807, 0.5038, 0.5837], ["Ba", 0.3248, 0.2533, 0.7172], ["Ba", 0.8245, 0.7667, 0.6217], ["Ba", 0.6557, 0.3476, 0.7546], ["O", 0.0971, 0.8592, 0.7666], ["Ba", 0.5581, 0.4515, 0.9384], ["Ta", 0.2909, 0.9379, 0.767], ["Ba", 0.1187, 0.6162, 0.8104], ["O", 0.4532, 0.624, 0.9741], ["Ta", 0.0761, 0.6153, 0.8796], ["Ba", 0.8242, 0.2577, 0.8093], ["O", 0.6331, 0.8039, 0.5824], ["Ba", 0.4782, 0.6611, 0.7968], ["O", 0.629, 0.0669, 0.6743], ["Ba", 0.5272, 0.3701, 0.8413], ["O", 0.5827, 0.223, 0.918], ["O", 0.8952, 0.1245, 0.8491], ["Ba", 0.4288, 0.9473, 0.8439], ["O", 0.3137, 0.155, 0.5808], ["Ba", 0.2275, 0.0306, 0.9349], ["O", 0.0084, 0.0212, 0.9616], ["Ba", 0.8299, 0.6781, 0.7878], ["Ba", 0.8016, 0.3693, 0.676], ["O", 0.4507, 0.5511, 0.8591], ["O", 0.1212, 0.2284, 0.7463], ["O", 0.0747, 0.5328, 0.6991], ["O", 0.557, 0.2446, 0.7095], ["Ba", 0.8848, 0.0299, 0.7574], ["Ba", 0.0073, 0.0824, 0.6813], ["Ta", 0.7866, 0.9435, 0.8358], ["Ba", 0.0578, 0.4204, 0.7467], ["O", 0.1507, 0.7581, 0.8524], ["O", 0.7406, 0.5125, 0.643], ["Ba", 0.6854, 0.0185, 0.6317], ["Ba", 0.957, 0.6019, 0.9409], ["O", 0.2956, 0.5335, 0.6216], ["O", 0.3843, 0.1329, 0.7666], ["Ta", 0.3666, 0.0359, 0.6001], ["O", 0.5817, 0.8278, 0.8386], ["O", 0.1409, 0.7705, 0.905], ["O", 0.261, 0.3185, 0.6727], ["Ba", 0.132, 0.658, 0.6089], ["O", 0.6955, 0.3333, 0.9634], ["O", 0.1504, 0.5224, 0.9009], ["O", 0.4709, 0.1876, 0.6239], ["O", 0.1733, 0.8163, 0.9625], ["O", 0.0031, 0.1686, 0.5666], ["O", 0.8535, 0.646, 0.5826], ["Ta", 0.4597, 0.6454, 0.6004], ["O", 0.6259, 0.2009, 0.8396], ["Ba", 0.061, 0.7573, 0.7149], ["O", 0.1622, 0.9902, 0.6941], ["Ba", 0.5994, 0.0326, 0.7202], ["O", 0.8203, 0.1716, 0.9659], ["O", 0.0272, 0.4652, 0.8521], ["Ba", 0.7815, 0.267, 0.8789], ["O", 0.3463, 0.2501, 0.9639], ["O", 0.343, 0.8656, 0.795], ["O", 0.2033, 0.8736, 0.581], ["Ba", 0.8137, 0.9114, 0.9253], ["Ba", 0.4762, 0.4131, 0.6418], ["O", 0.9188, 0.0225, 0.6366], ["Ta", 0.673, 0.6976, 0.725], ["O", 0.551, 0.4694, 0.7958], ["Ba", 0.2639, 0.2692, 0.791], ["O", 0.3453, 0.6978, 0.5801], ["O", 0.6607, 0.7492, 0.7587], ["O", 0.5664, 0.6693, 0.9105], ["O", 0.2682, 0.1948, 0.8406], ["O", 0.8897, 0.5354, 0.89], ["Ba", 0.7458, 0.3829, 0.6033], ["O", 0.8023, 0.2066, 0.7503], ["Ba", 0.0579, 0.2677, 0.9413], ["Ta", 0.6614, 0.1645, 0.9442], ["O", 0.081, 0.4915, 0.9659], ["O", 0.5126, 0.0077, 0.9614], ["O", 0.516, 0.0402, 0.5814]]}, "structure_after_r2scan": {"lattice_angstrom": [[9.567, 5.524, 0.0], [-9.567, 5.524, 0.0], [0.0, 0.0, 51.472]], "sites_fractional": [["Ga", 0.9962, 0.4924, 0.5463], ["Ga", 0.1679, 0.8396, 0.5461], ["Ga", 0.9998, 0.0149, 0.5443], ["Ga", 0.1516, 0.3183, 0.5433], ["Ga", 0.3283, 0.6676, 0.5451], ["Ga", 0.3299, 0.1615, 0.5455], ["Ga", 0.4968, 0.4972, 0.5467], ["Ga", 0.6571, 0.8233, 0.5475], ["Ga", 0.5022, 0.0003, 0.5458], ["Ga", 0.6698, 0.3335, 0.5378], ["Ga", 0.8351, 0.6654, 0.5485], ["Ga", 0.8538, 0.1686, 0.5443], ["N", 0.1607, 0.6668, 0.5337], ["N", 0.3386, 0.0015, 0.5321], ["N", 0.1724, 0.1663, 0.5306], ["N", 0.3263, 0.4941, 0.5343], ["N", 0.4976, 0.833, 0.533], ["N", 0.499, 0.3313, 0.5336], ["N", 0.6648, 0.661, 0.534], ["N", 0.8212, 0.9885, 0.5325], ["N", 0.6761, 0.1663, 0.5341], ["N", 0.8352, 0.5015, 0.5321], ["N", 0.9989, 0.8406, 0.5347], ["N", 0.0009, 0.3361, 0.5296], ["Ga", 0.1657, 0.6668, 0.4955], ["Ga", 0.3336, 0.9997, 0.4948], ["Ga", 0.1673, 0.1664, 0.4936], ["Ga", 0.3321, 0.4993, 0.4955], ["Ga", 0.5003, 0.8334, 0.4952], ["Ga", 0.4974, 0.3333, 0.4945], ["Ga", 0.6673, 0.6665, 0.4959], ["Ga", 0.8309, 0.9972, 0.4947], ["Ga", 0.6679, 0.1641, 0.4945], ["Ga", 0.8364, 0.5031, 0.4943], ["Ga", 0.9998, 0.8344, 0.4959], ["Ga", 0.0003, 0.3344, 0.4932], ["N", 0.0, 0.5, 0.4822], ["N", 0.1667, 0.8333, 0.4822], ["N", 0.0, 0.0, 0.4822], ["N", 0.1667, 0.3333, 0.4822], ["N", 0.3333, 0.6667, 0.4822], ["N", 0.3333, 0.1667, 0.4822], ["N", 0.5, 0.5, 0.4822], ["N", 0.6667, 0.8333, 0.4822], ["N", 0.5, 0.0, 0.4822], ["N", 0.6667, 0.3333, 0.4822], ["N", 0.8333, 0.6667, 0.4822], ["N", 0.8333, 0.1667, 0.4822], ["Ga", 0.0, 0.5, 0.4442], ["Ga", 0.1667, 0.8333, 0.4442], ["Ga", 0.0, 0.0, 0.4442], ["Ga", 0.1667, 0.3333, 0.4442], ["Ga", 0.3333, 0.6667, 0.4442], ["Ga", 0.3333, 0.1667, 0.4442], ["Ga", 0.5, 0.5, 0.4442], ["Ga", 0.6667, 0.8333, 0.4442], ["Ga", 0.5, 0.0, 0.4442], ["Ga", 0.6667, 0.3333, 0.4442], ["Ga", 0.8333, 0.6667, 0.4442], ["Ga", 0.8333, 0.1667, 0.4442], ["N", 0.1667, 0.6667, 0.4318], ["N", 0.3333, 1.0, 0.4318], ["N", 0.1667, 0.1667, 0.4318], ["N", 0.3333, 0.5, 0.4318], ["N", 0.5, 0.8333, 0.4318], ["N", 0.5, 0.3333, 0.4318], ["N", 0.6667, 0.6667, 0.4318], ["N", 0.8333, 1.0, 0.4318], ["N", 0.6667, 0.1667, 0.4318], ["N", 0.8333, 0.5, 0.4318], ["N", 0.0, 0.8333, 0.4318], ["N", 1.0, 0.3333, 0.4318], ["Ga", 0.1667, 0.6667, 0.3937], ["Ga", 0.3333, 1.0, 0.3937], ["Ga", 0.1667, 0.1667, 0.3937], ["Ga", 0.3333, 0.5, 0.3937], ["Ga", 0.5, 0.8333, 0.3937], ["Ga", 0.5, 0.3333, 0.3937], ["Ga", 0.6667, 0.6667, 0.3937], ["Ga", 0.8333, 1.0, 0.3937], ["Ga", 0.6667, 0.1667, 0.3937], ["Ga", 0.8333, 0.5, 0.3937], ["Ga", 0.0, 0.8333, 0.3937], ["Ga", 1.0, 0.3333, 0.3937], ["N", 0.0, 0.5, 0.3813], ["N", 0.1667, 0.8333, 0.3813], ["N", 0.0, 0.0, 0.3813], ["N", 0.1667, 0.3333, 0.3813], ["N", 0.3333, 0.6667, 0.3813], ["N", 0.3333, 0.1667, 0.3813], ["N", 0.5, 0.5, 0.3813], ["N", 0.6667, 0.8333, 0.3813], ["N", 0.5, 0.0, 0.3813], ["N", 0.6667, 0.3333, 0.3813], ["N", 0.8333, 0.6667, 0.3813], ["N", 0.8333, 0.1667, 0.3813], ["Ga", 0.0, 0.5, 0.3433], ["Ga", 0.1667, 0.8333, 0.3433], ["Ga", 0.0, 0.0, 0.3433], ["Ga", 0.1667, 0.3333, 0.3433], ["Ga", 0.3333, 0.6667, 0.3433], ["Ga", 0.3333, 0.1667, 0.3433], ["Ga", 0.5, 0.5, 0.3433], ["Ga", 0.6667, 0.8333, 0.3433], ["Ga", 0.5, 0.0, 0.3433], ["Ga", 0.6667, 0.3333, 0.3433], ["Ga", 0.8333, 0.6667, 0.3433], ["Ga", 0.8333, 0.1667, 0.3433], ["N", 0.1667, 0.6667, 0.3308], ["N", 0.3333, 1.0, 0.3308], ["N", 0.1667, 0.1667, 0.3308], ["N", 0.3333, 0.5, 0.3308], ["N", 0.5, 0.8333, 0.3308], ["N", 0.5, 0.3333, 0.3308], ["N", 0.6667, 0.6667, 0.3308], ["N", 0.8333, 1.0, 0.3308], ["N", 0.6667, 0.1667, 0.3308], ["N", 0.8333, 0.5, 0.3308], ["N", 0.0, 0.8333, 0.3308], ["N", 1.0, 0.3333, 0.3308], ["H", 0.3333, 1.0, 0.311], ["H", 0.1667, 0.1667, 0.311], ["H", 0.3333, 0.5, 0.311], ["H", 0.5, 0.8333, 0.311], ["H", 0.6667, 0.6667, 0.311], ["H", 0.6667, 0.1667, 0.311], ["H", 0.8333, 0.5, 0.311], ["H", 0.0, 0.8333, 0.311], ["H", 1.0, 0.3333, 0.311], ["Ga", 0.0231, 0.4988, 0.001], ["Ga", 0.1681, 0.8327, 0.9981], ["Ga", 0.9967, 0.9982, 0.9966], ["Ga", 0.1612, 0.3389, 0.0043], ["Ga", 0.3387, 0.6611, 0.0003], ["Ga", 0.3362, 0.1861, 0.9965], ["Ga", 0.501, 0.5181, 0.0014], ["Ga", 0.6459, 0.8161, 0.0009], ["Ga", 0.4966, 0.0033, 0.9999], ["Ga", 0.6762, 0.3392, 0.9992], ["Ga", 0.8317, 0.6686, 0.9971], ["Ga", 0.8267, 0.1636, 0.001], ["N", 0.1774, 0.6729, 0.0133], ["N", 0.3324, 0.0114, 0.0101], ["N", 0.163, 0.1697, 0.0113], ["N", 0.3291, 0.4956, 0.0148], ["N", 0.4945, 0.839, 0.0133], ["N", 0.5088, 0.3475, 0.0106], ["N", 0.6725, 0.6689, 0.0142], ["N", 0.8229, 0.9909, 0.0102], ["N", 0.6622, 0.1679, 0.0129], ["N", 0.8482, 0.5052, 0.0101], ["N", 0.0002, 0.8342, 0.0108], ["N", 0.9916, 0.3241, 0.0151], ["Ga", 0.1685, 0.6686, 0.0505], ["Ga", 0.3328, 0.0016, 0.0489], ["Ga", 0.1661, 0.1653, 0.0498], ["Ga", 0.3334, 0.5001, 0.0521], ["Ga", 0.4994, 0.8348, 0.0508], ["Ga", 0.5013, 0.3351, 0.0493], ["Ga", 0.6686, 0.6673, 0.0512], ["Ga", 0.8324, 0.9982, 0.0492], ["Ga", 0.6656, 0.1667, 0.0504], ["Ga", 0.8359, 0.5016, 0.049], ["Ga", 0.9996, 0.8331, 0.0489], ["Ga", 0.9982, 0.3323, 0.052], ["N", 0.0, 0.5, 0.0629], ["N", 0.1667, 0.8333, 0.0629], ["N", 0.0, 0.0, 0.0629], ["N", 0.1667, 0.3333, 0.0629], ["N", 0.3333, 0.6667, 0.0629], ["N", 0.3333, 0.1667, 0.0629], ["N", 0.5, 0.5, 0.0629], ["N", 0.6667, 0.8333, 0.0629], ["N", 0.5, 0.0, 0.0629], ["N", 0.6667, 0.3333, 0.0629], ["N", 0.8333, 0.6667, 0.0629], ["N", 0.8333, 0.1667, 0.0629], ["Ga", 0.0, 0.5, 0.1009], ["Ga", 0.1667, 0.8333, 0.1009], ["Ga", 0.0, 0.0, 0.1009], ["Ga", 0.1667, 0.3333, 0.1009], ["Ga", 0.3333, 0.6667, 0.1009], ["Ga", 0.3333, 0.1667, 0.1009], ["Ga", 0.5, 0.5, 0.1009], ["Ga", 0.6667, 0.8333, 0.1009], ["Ga", 0.5, 0.0, 0.1009], ["Ga", 0.6667, 0.3333, 0.1009], ["Ga", 0.8333, 0.6667, 0.1009], ["Ga", 0.8333, 0.1667, 0.1009], ["N", 0.1667, 0.6667, 0.1134], ["N", 0.3333, 1.0, 0.1134], ["N", 0.1667, 0.1667, 0.1134], ["N", 0.3333, 0.5, 0.1134], ["N", 0.5, 0.8333, 0.1134], ["N", 0.5, 0.3333, 0.1134], ["N", 0.6667, 0.6667, 0.1134], ["N", 0.8333, 1.0, 0.1134], ["N", 0.6667, 0.1667, 0.1134], ["N", 0.8333, 0.5, 0.1134], ["N", 0.0, 0.8333, 0.1134], ["N", 1.0, 0.3333, 0.1134], ["Ga", 0.1667, 0.6667, 0.1514], ["Ga", 0.3333, 1.0, 0.1514], ["Ga", 0.1667, 0.1667, 0.1514], ["Ga", 0.3333, 0.5, 0.1514], ["Ga", 0.5, 0.8333, 0.1514], ["Ga", 0.5, 0.3333, 0.1514], ["Ga", 0.6667, 0.6667, 0.1514], ["Ga", 0.8333, 1.0, 0.1514], ["Ga", 0.6667, 0.1667, 0.1514], ["Ga", 0.8333, 0.5, 0.1514], ["Ga", 0.0, 0.8333, 0.1514], ["Ga", 1.0, 0.3333, 0.1514], ["N", 0.0, 0.5, 0.1638], ["N", 0.1667, 0.8333, 0.1638], ["N", 0.0, 0.0, 0.1638], ["N", 0.1667, 0.3333, 0.1638], ["N", 0.3333, 0.6667, 0.1638], ["N", 0.3333, 0.1667, 0.1638], ["N", 0.5, 0.5, 0.1638], ["N", 0.6667, 0.8333, 0.1638], ["N", 0.5, 0.0, 0.1638], ["N", 0.6667, 0.3333, 0.1638], ["N", 0.8333, 0.6667, 0.1638], ["N", 0.8333, 0.1667, 0.1638], ["Ga", 0.0, 0.5, 0.2018], ["Ga", 0.1667, 0.8333, 0.2018], ["Ga", 0.0, 0.0, 0.2018], ["Ga", 0.1667, 0.3333, 0.2018], ["Ga", 0.3333, 0.6667, 0.2018], ["Ga", 0.3333, 0.1667, 0.2018], ["Ga", 0.5, 0.5, 0.2018], ["Ga", 0.6667, 0.8333, 0.2018], ["Ga", 0.5, 0.0, 0.2018], ["Ga", 0.6667, 0.3333, 0.2018], ["Ga", 0.8333, 0.6667, 0.2018], ["Ga", 0.8333, 0.1667, 0.2018], ["N", 0.1667, 0.6667, 0.2143], ["N", 0.3333, 1.0, 0.2143], ["N", 0.1667, 0.1667, 0.2143], ["N", 0.3333, 0.5, 0.2143], ["N", 0.5, 0.8333, 0.2143], ["N", 0.5, 0.3333, 0.2143], ["N", 0.6667, 0.6667, 0.2143], ["N", 0.8333, 1.0, 0.2143], ["N", 0.6667, 0.1667, 0.2143], ["N", 0.8333, 0.5, 0.2143], ["N", 0.0, 0.8333, 0.2143], ["N", 1.0, 0.3333, 0.2143], ["H", 0.3333, 1.0, 0.2341], ["H", 0.1667, 0.1667, 0.2341], ["H", 0.3333, 0.5, 0.2341], ["H", 0.5, 0.8333, 0.2341], ["H", 0.6667, 0.6667, 0.2341], ["H", 0.6667, 0.1667, 0.2341], ["H", 0.8333, 0.5, 0.2341], ["H", 0.0, 0.8333, 0.2341], ["H", 1.0, 0.3333, 0.2341], ["Ba", 0.378, 0.0357, 0.6693], ["O", 0.9781, 0.4346, 0.5795], ["O", 0.4204, 0.755, 0.8837], ["Ba", 0.0657, 0.9219, 0.8622], ["O", 0.7189, 0.9228, 0.8006], ["O", 0.7365, 0.557, 0.7322], ["Ba", 0.3398, 0.7088, 0.9323], ["Ba", 0.2433, 0.5178, 0.6789], ["O", 0.2909, 0.8273, 0.7364], ["Ba", 0.0495, 0.2549, 0.6159], ["O", 0.7558, 0.0986, 0.9203], ["O", 0.7357, 0.803, 0.873], ["O", 0.7863, 0.6469, 0.9624], ["O", 0.8469, 0.4343, 0.786], ["O", 0.3064, 0.8952, 0.627], ["O", 0.8445, 0.2698, 0.6333], ["O", 0.1908, 0.4471, 0.7895], ["O", 0.8698, 0.8098, 0.8253], ["O", 0.7983, 0.8177, 0.7067], ["O", 0.5643, 0.6884, 0.6308], ["Ba", 0.1516, 0.2934, 0.8681], ["Ta", 0.5333, 0.6766, 0.878], ["O", 0.4965, 0.551, 0.698], ["O", 0.0721, 0.0787, 0.9025], ["O", 0.4768, 0.4916, 0.583], ["Ba", 0.2828, 0.1999, 0.7177], ["Ba", 0.8195, 0.753, 0.6215], ["Ba", 0.6116, 0.2986, 0.7557], ["O", 0.0581, 0.8052, 0.7662], ["Ba", 0.5624, 0.4336, 0.9367], ["Ta", 0.2518, 0.8857, 0.7672], ["Ba", 0.0763, 0.5658, 0.8129], ["O", 0.493, 0.665, 0.9772], ["Ta", 0.0683, 0.581, 0.883], ["Ba", 0.7793, 0.1885, 0.807], ["O", 0.6256, 0.7928, 0.5826], ["Ba", 0.4466, 0.6406, 0.7909], ["O", 0.6117, 0.031, 0.6751], ["Ba", 0.4992, 0.3254, 0.8385], ["O", 0.5801, 0.207, 0.9182], ["O", 0.8563, 0.0674, 0.846], ["Ba", 0.4065, 0.8949, 0.8443], ["O", 0.3054, 0.1461, 0.5805], ["Ba", 0.22, 0.0114, 0.9349], ["O", 0.0055, 0.0137, 0.9615], ["Ba", 0.7888, 0.624, 0.7865], ["Ba", 0.7773, 0.3329, 0.6771], ["O", 0.4389, 0.4893, 0.8675], ["O", 0.0841, 0.1857, 0.7469], ["O", 0.0294, 0.4926, 0.7006], ["O", 0.5241, 0.2041, 0.7096], ["Ba", 0.8537, 0.9764, 0.7562], ["Ba", 0.98, 0.0512, 0.6799], ["Ta", 0.7556, 0.8819, 0.8347], ["Ba", 0.0126, 0.3747, 0.7482], ["O", 0.1332, 0.7183, 0.8546], ["O", 0.7334, 0.4976, 0.6447], ["Ba", 0.6681, 0.9957, 0.6306], ["Ba", 0.9624, 0.5822, 0.9439], ["O", 0.2913, 0.5175, 0.6222], ["O", 0.3425, 0.0807, 0.7669], ["Ta", 0.3617, 0.031, 0.6003], ["O", 0.5508, 0.7558, 0.8386], ["O", 0.1394, 0.7407, 0.9073], ["O", 0.2161, 0.2882, 0.6742], ["Ba", 0.1257, 0.6479, 0.608], ["O", 0.6889, 0.3256, 0.9633], ["O", 0.1419, 0.489, 0.905], ["O", 0.4572, 0.1778, 0.6249], ["O", 0.1712, 0.8036, 0.9637], ["O", 0.0022, 0.166, 0.5671], ["O", 0.8498, 0.6366, 0.5822], ["Ta", 0.4534, 0.6278, 0.6008], ["O", 0.596, 0.155, 0.8397], ["Ba", 0.0219, 0.7245, 0.714], ["O", 0.1454, 0.9641, 0.6938], ["Ba", 0.5624, 0.9913, 0.721], ["O", 0.8329, 0.1936, 0.966], ["O", 0.0156, 0.4284, 0.8562], ["Ba", 0.7655, 0.2347, 0.8782], ["O", 0.3424, 0.2422, 0.9627], ["O", 0.3066, 0.8135, 0.795], ["O", 0.1998, 0.8666, 0.5808], ["Ba", 0.8133, 0.8852, 0.9247], ["Ba", 0.4774, 0.4237, 0.6509], ["O", 0.9045, 0.0049, 0.6346], ["Ta", 0.6505, 0.6539, 0.7197], ["O", 0.5143, 0.4341, 0.7921], ["Ba", 0.2335, 0.2385, 0.7904], ["O", 0.3392, 0.6832, 0.5807], ["O", 0.6034, 0.7195, 0.7488], ["O", 0.559, 0.6559, 0.9137], ["O", 0.2395, 0.1587, 0.8394], ["O", 0.8841, 0.5048, 0.8945], ["Ba", 0.7317, 0.3688, 0.6048], ["O", 0.7623, 0.1484, 0.7522], ["Ba", 0.0554, 0.2517, 0.9396], ["Ta", 0.6628, 0.1548, 0.9447], ["O", 0.1293, 0.4837, 0.9728], ["O", 0.5183, 0.0005, 0.9628], ["O", 0.515, 0.0411, 0.5816]]}, "definitions": "The barrier for holes is the channel's valence edge less the insulator's, and that for electrons is the insulator's conduction edge less the channel's. By our own rule, the glass's valence edge passes over one filled level for every 20 anions, which in oxides usually puts it 0.2 to 0.7 eV under the highest, and with nitrogen can put it further. Its conduction edge passes over up to as many empty levels that are spread over fewer than ten atoms.", "run_times": ["r²SCAN and HSE06 on the channel's crystal (4 atoms): 11 s on 16 vCPUs (Intel Xeon).", "melt, quench and vibrations of the glass with PET-MAD, 6 runs (92 atoms): 702 to 2,496 s each on 4 vCPUs (AMD EPYC, Intel Xeon).", "r²SCAN relaxation of the glass in the DFT code, 6 runs (92 atoms): 382 to 1,704 s each on 16 vCPUs (Intel Xeon).", "levels of the glass in the DFT code, once with HSE06 and twice with dielectric-dependent PBE0, 6 runs (92 atoms): 445 to 846 s each on 16 vCPUs (Intel Xeon).", "melt and quench of the insulator on the channel with PET-MAD, 10 runs (269 atoms): 877 to 1,383 s each on 16 vCPUs (AMD EPYC, Intel Xeon).", "r²SCAN relaxation of the stack in the DFT code, 10 runs (359 atoms): 505 to 1,134 s each on 16 vCPUs (Intel Xeon)."]}